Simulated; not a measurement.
{"material": "amorphous NdScO₃ on Si", "family": "amorphous insulators on silicon, germanium and other cubic channels", "design": {"channel": "Si", "host": "Nd", "guest": "Sc", "share": 0.5, "nitrogen": 0}, "what": "one periodic stack of amorphous NdScO₃ and Si(001), with two interfaces", "formula": "Nd22Sc22O82Si88", "method": "A stack is periodic, with two abrupt interfaces on Si(001), and has no native oxide, interlayer, hydrogen or fixed charge. The insulator has just enough extra anions to take the electrons of the faces' cut bonds. The insulator was melted and quenched between the faces by the learned potential PET-MAD, with every mass set to 25 u, under restraints that keep the channel whole, its back bonds free of anions, the anions apart and the film unpolarised. Then r²SCAN relaxed it for up to about eight steps at one k-point, with the channel's inner planes held, and lined up the two sides by the potentials at their atoms. The insulator's edges are medians over 6 cells of the glass alone, which PET-MAD quenched and r²SCAN relaxed. They are from PBE0 with 1/ε∞ of exact exchange, in one snapshot of PET-MAD's zero-point and 300 K vibrations. The channel's edges are HSE06's at r²SCAN's lattice, with the valence edge raised as spin–orbit coupling raises r²SCAN's. The code is our DFT code, but for the channel's lattice and spin–orbit shift and the glass's ε∞, which are VASP's.", "check_against_measurements": {"summary": "This method failed its check, against internal photoemission from one group on 12 channels and photoemission from seven groups on silicon. Between channels, a change in the insulator's conduction edge over the channel's valence edge was 0.68 eV off (root mean square), where 0.5 was allowed and predicting no change gives 0.70. A change of insulator was 0.69 eV off for electrons, against 0.64, and 0.87 for holes, against 0.92. Without silica, both were about twice as far off as predicting no change. Against internal photoemission, the conduction edges of insulators other than silica lay 0.5 eV too low on silicon, on average, and 0.5 eV too high on germanium. Barriers for holes were 0.7 eV too high on average, and Al₂O₃'s and HfO₂'s on silicon 0.9 to 2.3 eV too high. Nine of the alloy channels weren't compared, SiGe among them. The channel's gap, which the barrier for electrons subtracts, is unchecked, as are the density, the permittivity and the bonds.", "properties": {}}, "known_limit": "Where our DFT code holds a lanthanide's 4f shell in the core, it uses pslibrary's PAW files with an added f projector. That projector was set by agreement with VASP, so a repeat in VASP isn't wholly independent.", "caveats": ["The potential feels no long-range field, and it sets where the ions near the interface end up, and so the interface's dipole. Melting eight pairs again in r²SCAN moved their mean barriers by up to 0.7 eV, and the standard errors leave that out.", "A stack has a gap if r²SCAN gives it over 0.3 eV at its one k-point. The others are averaged in, and the mean is unsound if they are the majority.", "The learned potential treated Nd as La. DFT has Nd with its 4f shell in the core, so the edges leave out any 4f levels.", "By our own rule, a cell is partly crystallised if its cations' strongest Bragg peak is over half a perfect crystal's. Glassy ones have 0.15 to 0.4 of it, and some lie between.", "The hybrid's gaps of these glasses can miss those of real films by about 2 eV either way. Silica's is 9.9 eV against a measured 8.9 (Afanas'ev and Stesmans, 2000)."], "against_photoemission": "This very pair wasn't compared. In the check's LaScO₃ on Si, the insulator's conduction edge over the channel's valence edge is 0.18 eV below one group's measured value, and the barrier for holes is within 0.1 eV of what follows from that group's gap of the insulator. In the check's Sc₂O₃ on Si, the insulator's conduction edge over the channel's valence edge is 0.33 eV below one group's measured value, and the barrier for holes is 0.51 eV above what follows from that group's gap of the insulator. This design may miss by another amount.", "this_stack": {"electron_barrier_ev": 1.81, "hole_barrier_ev": 2.434, "r2scan_gap_at_one_k_point_ev": 1.175}, "mean_of_all_stacks": {"electron_barrier_ev": 1.686, "hole_barrier_ev": 2.557, "percent_with_a_gap": 100.0}, "partly_crystallised": false, "strongest_bragg_peak_of_the_cations": 0.233, "mean_atom_of_the_channel_faces": {"bonds_to_insulator_anions": 2.0, "bonds_to_insulator_cations": 0.0, "bonds_along_the_face": 0.0, "share_with_under_four_bonds": 0.0}, "largest_force_left_ev_angstrom": 0.528, "quench_ps": 13.8, "structure_from_learned_potential": {"lattice_angstrom": [[10.88, 0.0, 0.0], [0.0, 10.88, 0.0], [0.0, 0.0, 31.646]], "sites_fractional": [["Si", 0.008, 0.0153, 0.4256], ["Si", 0.2185, 0.2156, 0.4365], ["Si", 0.9741, 0.4822, 0.4347], ["Si", 0.2706, 0.7597, 0.4237], ["Si", 0.4737, 0.9775, 0.4278], ["Si", 0.7676, 0.2717, 0.4318], ["Si", 0.5085, 0.5178, 0.4324], ["Si", 0.7312, 0.7106, 0.4323], ["Si", 0.1234, 0.3725, 0.3934], ["Si", 0.3654, 0.1243, 0.3883], ["Si", 0.123, 0.8736, 0.3856], ["Si", 0.3795, 0.6195, 0.384], ["Si", 0.6198, 0.3744, 0.39], ["Si", 0.871, 0.1313, 0.3859], ["Si", 0.6303, 0.8709, 0.3904], ["Si", 0.8727, 0.6162, 0.387], ["Si", 0.0025, 0.2538, 0.3448], ["Si", 0.2489, 0.9985, 0.3431], ["Si", 0.996, 0.7467, 0.3445], ["Si", 0.2458, 0.4939, 0.3456], ["Si", 0.4969, 0.2488, 0.3459], ["Si", 0.7488, 0.999, 0.3449], ["Si", 0.5034, 0.7516, 0.3438], ["Si", 0.7451, 0.4953, 0.344], ["Si", 0.125, 0.125, 0.3008], ["Si", 0.375, 0.375, 0.3008], ["Si", 0.125, 0.625, 0.3008], ["Si", 0.375, 0.875, 0.3008], ["Si", 0.625, 0.125, 0.3008], ["Si", 0.875, 0.375, 0.3008], ["Si", 0.625, 0.625, 0.3008], ["Si", 0.875, 0.875, 0.3008], ["Si", 0.0, 0.0, 0.2578], ["Si", 0.25, 0.25, 0.2578], ["Si", 0.0, 0.5, 0.2578], ["Si", 0.25, 0.75, 0.2578], ["Si", 0.5, 0.0, 0.2578], ["Si", 0.75, 0.25, 0.2578], ["Si", 0.5, 0.5, 0.2578], ["Si", 0.75, 0.75, 0.2578], ["Si", 0.125, 0.375, 0.2149], ["Si", 0.375, 0.125, 0.2149], ["Si", 0.125, 0.875, 0.2149], ["Si", 0.375, 0.625, 0.2149], ["Si", 0.625, 0.375, 0.2149], ["Si", 0.875, 0.125, 0.2149], ["Si", 0.625, 0.875, 0.2149], ["Si", 0.875, 0.625, 0.2149], ["Si", 0.0, 0.25, 0.1719], ["Si", 0.25, 0.0, 0.1719], ["Si", 0.0, 0.75, 0.1719], ["Si", 0.25, 0.5, 0.1719], ["Si", 0.5, 0.25, 0.1719], ["Si", 0.75, 0.0, 0.1719], ["Si", 0.5, 0.75, 0.1719], ["Si", 0.75, 0.5, 0.1719], ["Si", 0.125, 0.125, 0.1289], ["Si", 0.375, 0.375, 0.1289], ["Si", 0.125, 0.625, 0.1289], ["Si", 0.375, 0.875, 0.1289], ["Si", 0.625, 0.125, 0.1289], ["Si", 0.875, 0.375, 0.1289], ["Si", 0.625, 0.625, 0.1289], ["Si", 0.875, 0.875, 0.1289], ["Si", 0.0022, 0.0001, 0.0843], ["Si", 0.2527, 0.2472, 0.0849], ["Si", 0.0052, 0.4939, 0.0866], ["Si", 0.2504, 0.752, 0.0867], ["Si", 0.5077, 0.9946, 0.0853], ["Si", 0.7494, 0.2522, 0.0849], ["Si", 0.5039, 0.4982, 0.0839], ["Si", 0.752, 0.7482, 0.0845], ["Si", 0.1268, 0.3691, 0.041], ["Si", 0.3896, 0.1285, 0.0437], ["Si", 0.1322, 0.8764, 0.0409], ["Si", 0.3789, 0.6324, 0.0442], ["Si", 0.6313, 0.3776, 0.0382], ["Si", 0.8773, 0.1284, 0.042], ["Si", 0.633, 0.8718, 0.0386], ["Si", 0.8809, 0.618, 0.0446], ["Si", 0.9783, 0.2683, 0.996], ["Si", 0.2876, 0.9869, 0.0018], ["Si", 0.0251, 0.7193, 0.0027], ["Si", 0.2391, 0.52, 0.0044], ["Si", 0.5291, 0.2284, 0.9957], ["Si", 0.7415, 0.0213, 0.9973], ["Si", 0.4841, 0.7661, 0.9968], ["Si", 0.7802, 0.486, 0.9964], ["Nd", 0.0434, 0.9617, 0.9374], ["Nd", 0.428, 0.5519, 0.6867], ["O", 0.6417, 0.1051, 0.5473], ["O", 0.7846, 0.1428, 0.6207], ["O", 0.8821, 0.5058, 0.79], ["O", 0.8546, 0.4105, 0.6831], ["O", 0.0728, 0.3844, 0.8854], ["O", 0.9926, 0.0514, 0.7328], ["O", 0.3862, 0.8807, 0.9835], ["O", 0.501, 0.0108, 0.4774], ["Nd", 0.7303, 0.4778, 0.7399], ["Sc", 0.6277, 0.8668, 0.8174], ["O", 0.0073, 0.302, 0.532], ["Sc", 0.5198, 0.2347, 0.8824], ["O", 0.2015, 0.6288, 0.6648], ["O", 0.5943, 0.3509, 0.5593], ["Sc", 0.7583, 0.2069, 0.8169], ["O", 0.7408, 0.5607, 0.9555], ["O", 0.4349, 0.4714, 0.4737], ["O", 0.9762, 0.7619, 0.9566], ["O", 0.1521, 0.1464, 0.5816], ["Nd", 0.1697, 0.6927, 0.749], ["O", 0.333, 0.9982, 0.6478], ["O", 0.4281, 0.8592, 0.8331], ["O", 0.2017, 0.9449, 0.522], ["O", 0.3332, 0.4262, 0.5543], ["O", 0.95, 0.2312, 0.8218], ["Sc", 0.2748, 0.2959, 0.5994], ["O", 0.0806, 0.6398, 0.8286], ["O", 0.6507, 0.6176, 0.6887], ["O", 0.0146, 0.5497, 0.4782], ["Nd", 0.4776, 0.2385, 0.5113], ["O", 0.9542, 0.0496, 0.8811], ["O", 0.1455, 0.6212, 0.5476], ["O", 0.176, 0.8413, 0.6066], ["O", 0.1968, 0.8726, 0.7931], ["O", 0.6879, 0.8438, 0.8791], ["Nd", 0.7956, 0.2578, 0.5552], ["O", 0.2893, 0.64, 0.8913], ["O", 0.8643, 0.6492, 0.8755], ["Sc", 0.8755, 0.6744, 0.8127], ["Sc", 0.3736, 0.9137, 0.7715], ["O", 0.3725, 0.8662, 0.4387], ["O", 0.7647, 0.0197, 0.8208], ["O", 0.919, 0.7308, 0.5642], ["O", 0.8069, 0.9393, 0.6836], ["Sc", 0.5325, 0.785, 0.5864], ["O", 0.1022, 0.1181, 0.4483], ["O", 0.2438, 0.0509, 0.9576], ["Nd", 0.2526, 0.2807, 0.9246], ["O", 0.4011, 0.3991, 0.8803], ["O", 0.7361, 0.2577, 0.7551], ["O", 0.7129, 0.2109, 0.4745], ["Sc", 0.0745, 0.1322, 0.5258], ["O", 0.8075, 0.9851, 0.9531], ["O", 0.7957, 0.7424, 0.4775], ["Sc", 0.9568, 0.8637, 0.7066], ["O", 0.8814, 0.378, 0.9823], ["Sc", 0.4245, 0.5561, 0.9175], ["Nd", 0.477, 0.503, 0.8182], ["Nd", 0.831, 0.9288, 0.6037], ["O", 0.5574, 0.9496, 0.7631], ["O", 0.2713, 0.2369, 0.4831], ["Nd", 0.5514, 0.1025, 0.6169], ["O", 0.6177, 0.6176, 0.4461], ["O", 0.3484, 0.1512, 0.8803], ["O", 0.4296, 0.412, 0.6337], ["Nd", 0.0447, 0.7815, 0.5047], ["O", 0.1437, 0.4733, 0.7446], ["O", 0.5145, 0.4296, 0.7445], ["Sc", 0.2642, 0.9986, 0.5855], ["Sc", 0.7009, 0.6746, 0.9062], ["O", 0.1398, 0.8714, 0.6975], ["O", 0.8279, 0.4926, 0.5514], ["O", 0.3242, 0.6295, 0.7962], ["O", 0.1636, 0.8602, 0.8877], ["O", 0.6338, 0.6186, 0.5849], ["Sc", 0.3032, 0.571, 0.5153], ["Nd", 0.8049, 0.567, 0.632], ["O", 0.5716, 0.0608, 0.8924], ["Sc", 0.3652, 0.8654, 0.5095], ["Nd", 0.605, 0.8403, 0.6982], ["Nd", 0.7297, 0.9838, 0.4962], ["O", 0.3874, 0.1745, 0.5771], ["O", 0.1991, 0.2773, 0.6591], ["Nd", 0.8126, 0.159, 0.6941], ["O", 0.6249, 0.9006, 0.6275], ["O", 0.8697, 0.3764, 0.4455], ["Nd", 0.5163, 0.1985, 0.7508], ["O", 0.4745, 0.2655, 0.9502], ["O", 0.4274, 0.9271, 0.5637], ["Sc", 0.7608, 0.6655, 0.5367], ["O", 0.5699, 0.5848, 0.877], ["O", 0.9366, 0.7299, 0.654], ["O", 0.2381, 0.7132, 0.4718], ["O", 0.5735, 0.2727, 0.8222], ["Sc", 0.9428, 0.2371, 0.8879], ["O", 0.0249, 0.2061, 0.9515], ["O", 0.6319, 0.1207, 0.9873], ["O", 0.3059, 0.4694, 0.9621], ["Sc", 0.0835, 0.6838, 0.6109], ["Nd", 0.0791, 0.4384, 0.6774], ["Sc", 0.7488, 0.0174, 0.8904], ["Nd", 0.0643, 0.4193, 0.8089], ["Sc", 0.2876, 0.8145, 0.6595], ["O", 0.9425, 0.943, 0.4637], ["Nd", 0.3966, 0.9539, 0.9011], ["O", 0.329, 0.085, 0.7511], ["O", 0.5185, 0.7037, 0.9519], ["O", 0.6008, 0.1302, 0.6895], ["Sc", 0.0078, 0.4817, 0.5431], ["Sc", 0.4975, 0.4834, 0.5813], ["O", 0.9518, 0.7989, 0.7667], ["Nd", 0.004, 0.9924, 0.8053], ["O", 0.7633, 0.2219, 0.8823], ["O", 0.1295, 0.6151, 0.987], ["O", 0.6975, 0.7125, 0.793], ["O", 0.91, 0.0516, 0.5416], ["Nd", 0.0594, 0.6139, 0.9037], ["O", 0.3779, 0.7907, 0.7211], ["O", 0.4203, 0.6939, 0.5357], ["O", 0.4433, 0.7214, 0.6392], ["Nd", 0.1936, 0.0863, 0.6971], ["O", 0.0159, 0.5029, 0.6097], ["O", 0.6921, 0.837, 0.5492], ["Sc", 0.2526, 0.7512, 0.8416]]}, "structure_after_r2scan": {"lattice_angstrom": [[10.88, 0.0, 0.0], [0.0, 10.88, 0.0], [0.0, 0.0, 31.646]], "sites_fractional": [["Si", 0.0057, 0.0231, 0.4285], ["Si", 0.2197, 0.2193, 0.4352], ["Si", 0.9704, 0.4827, 0.4344], ["Si", 0.2712, 0.767, 0.425], ["Si", 0.4718, 0.9813, 0.4289], ["Si", 0.7652, 0.2712, 0.4342], ["Si", 0.5041, 0.5221, 0.4333], ["Si", 0.7246, 0.7159, 0.4327], ["Si", 0.1221, 0.3753, 0.3932], ["Si", 0.362, 0.1223, 0.3877], ["Si", 0.1192, 0.8775, 0.3877], ["Si", 0.3778, 0.6251, 0.3844], ["Si", 0.6163, 0.3743, 0.3919], ["Si", 0.8685, 0.1329, 0.3868], ["Si", 0.625, 0.8725, 0.3906], ["Si", 0.8685, 0.6194, 0.3879], ["Si", 0.0016, 0.2541, 0.3449], ["Si", 0.2465, 0.9969, 0.343], ["Si", 0.9956, 0.7472, 0.3451], ["Si", 0.2458, 0.4961, 0.3455], ["Si", 0.4962, 0.2483, 0.3461], ["Si", 0.7482, 0.9989, 0.3452], ["Si", 0.5029, 0.7523, 0.3433], ["Si", 0.7433, 0.4943, 0.3448], ["Si", 0.125, 0.125, 0.3008], ["Si", 0.375, 0.375, 0.3008], ["Si", 0.125, 0.625, 0.3008], ["Si", 0.375, 0.875, 0.3008], ["Si", 0.625, 0.125, 0.3008], ["Si", 0.875, 0.375, 0.3008], ["Si", 0.625, 0.625, 0.3008], ["Si", 0.875, 0.875, 0.3008], ["Si", 0.0, 0.0, 0.2578], ["Si", 0.25, 0.25, 0.2578], ["Si", 0.0, 0.5, 0.2578], ["Si", 0.25, 0.75, 0.2578], ["Si", 0.5, 0.0, 0.2578], ["Si", 0.75, 0.25, 0.2578], ["Si", 0.5, 0.5, 0.2578], ["Si", 0.75, 0.75, 0.2578], ["Si", 0.125, 0.375, 0.2149], ["Si", 0.375, 0.125, 0.2149], ["Si", 0.125, 0.875, 0.2149], ["Si", 0.375, 0.625, 0.2149], ["Si", 0.625, 0.375, 0.2149], ["Si", 0.875, 0.125, 0.2149], ["Si", 0.625, 0.875, 0.2149], ["Si", 0.875, 0.625, 0.2149], ["Si", 0.0, 0.25, 0.1719], ["Si", 0.25, 0.0, 0.1719], ["Si", 0.0, 0.75, 0.1719], ["Si", 0.25, 0.5, 0.1719], ["Si", 0.5, 0.25, 0.1719], ["Si", 0.75, 0.0, 0.1719], ["Si", 0.5, 0.75, 0.1719], ["Si", 0.75, 0.5, 0.1719], ["Si", 0.125, 0.125, 0.1289], ["Si", 0.375, 0.375, 0.1289], ["Si", 0.125, 0.625, 0.1289], ["Si", 0.375, 0.875, 0.1289], ["Si", 0.625, 0.125, 0.1289], ["Si", 0.875, 0.375, 0.1289], ["Si", 0.625, 0.625, 0.1289], ["Si", 0.875, 0.875, 0.1289], ["Si", 0.0014, 0.0004, 0.0843], ["Si", 0.252, 0.2481, 0.0851], ["Si", 0.0033, 0.4961, 0.086], ["Si", 0.2509, 0.7517, 0.0865], ["Si", 0.5079, 0.9946, 0.0853], ["Si", 0.7488, 0.252, 0.0846], ["Si", 0.503, 0.4988, 0.0836], ["Si", 0.7519, 0.7482, 0.0841], ["Si", 0.1261, 0.3703, 0.041], ["Si", 0.3882, 0.1284, 0.0443], ["Si", 0.1308, 0.8762, 0.041], ["Si", 0.3789, 0.6336, 0.0431], ["Si", 0.629, 0.3764, 0.0376], ["Si", 0.8765, 0.1277, 0.0414], ["Si", 0.633, 0.8731, 0.0379], ["Si", 0.8797, 0.6204, 0.0428], ["Si", 0.9779, 0.2693, 0.9961], ["Si", 0.2836, 0.9895, 0.0026], ["Si", 0.0252, 0.7232, 0.0009], ["Si", 0.2369, 0.5215, 0.004], ["Si", 0.5263, 0.2245, 0.9957], ["Si", 0.741, 0.0218, 0.9959], ["Si", 0.4823, 0.7712, 0.9957], ["Si", 0.7779, 0.4849, 0.9961], ["Nd", 0.0435, 0.9732, 0.9354], ["Nd", 0.4162, 0.5581, 0.6853], ["O", 0.6227, 0.1104, 0.5515], ["O", 0.7638, 0.1533, 0.623], ["O", 0.815, 0.5586, 0.7885], ["O", 0.8396, 0.4248, 0.6808], ["O", 0.064, 0.3989, 0.8897], ["O", 0.9777, 0.0731, 0.73], ["O", 0.384, 0.8862, 0.9828], ["O", 0.5163, 0.0349, 0.474], ["Nd", 0.7072, 0.4814, 0.7358], ["Sc", 0.5994, 0.9167, 0.8201], ["O", 0.9842, 0.3043, 0.5372], ["Sc", 0.5163, 0.2295, 0.8825], ["O", 0.2083, 0.6288, 0.6842], ["O", 0.5792, 0.3664, 0.5559], ["Sc", 0.7426, 0.2204, 0.8172], ["O", 0.7337, 0.5564, 0.9549], ["O", 0.4242, 0.4804, 0.4736], ["O", 0.9815, 0.7707, 0.9545], ["O", 0.1367, 0.1452, 0.5828], ["Nd", 0.1532, 0.7053, 0.754], ["O", 0.318, 0.0084, 0.6491], ["O", 0.4116, 0.8778, 0.8348], ["O", 0.1762, 0.9263, 0.5251], ["O", 0.3071, 0.4231, 0.5541], ["O", 0.9255, 0.2657, 0.8246], ["Sc", 0.2636, 0.3022, 0.6017], ["O", 0.0827, 0.6612, 0.8326], ["O", 0.6372, 0.6319, 0.6894], ["O", 0.0079, 0.5483, 0.4789], ["Nd", 0.469, 0.2307, 0.5158], ["O", 0.9556, 0.0638, 0.8788], ["O", 0.1264, 0.6306, 0.5461], ["O", 0.1676, 0.8442, 0.6119], ["O", 0.18, 0.8921, 0.7963], ["O", 0.7292, 0.8325, 0.8672], ["Nd", 0.7721, 0.2648, 0.5589], ["O", 0.2813, 0.6464, 0.8925], ["O", 0.8588, 0.6182, 0.8719], ["Sc", 0.814, 0.7262, 0.8137], ["Sc", 0.3502, 0.9435, 0.7733], ["O", 0.3719, 0.871, 0.445], ["O", 0.7678, 0.038, 0.819], ["O", 0.9079, 0.7501, 0.5602], ["O", 0.7821, 0.9587, 0.6892], ["Sc", 0.5165, 0.7886, 0.5916], ["O", 0.1023, 0.126, 0.4493], ["O", 0.2351, 0.0563, 0.9594], ["Nd", 0.248, 0.2925, 0.9229], ["O", 0.3957, 0.403, 0.8821], ["O", 0.7202, 0.2713, 0.7557], ["O", 0.7192, 0.2134, 0.4788], ["Sc", 0.0429, 0.1314, 0.5305], ["O", 0.8065, 0.9854, 0.9513], ["O", 0.7873, 0.7551, 0.4781], ["Sc", 0.9387, 0.8865, 0.7098], ["O", 0.8792, 0.3769, 0.9817], ["Sc", 0.4203, 0.5644, 0.9169], ["Nd", 0.4534, 0.5037, 0.8192], ["Nd", 0.8026, 0.9372, 0.6086], ["O", 0.5326, 0.0007, 0.7679], ["O", 0.2818, 0.2477, 0.4795], ["Nd", 0.5313, 0.1012, 0.6216], ["O", 0.6152, 0.6196, 0.4481], ["O", 0.3444, 0.1546, 0.8817], ["O", 0.4096, 0.4229, 0.6312], ["Nd", 0.0266, 0.7757, 0.4986], ["O", 0.0695, 0.5022, 0.7504], ["O", 0.4944, 0.4433, 0.7463], ["Sc", 0.2496, 0.9994, 0.5877], ["Sc", 0.7041, 0.6658, 0.9036], ["O", 0.1228, 0.8802, 0.7017], ["O", 0.816, 0.5056, 0.5564], ["O", 0.3159, 0.6436, 0.7962], ["O", 0.179, 0.8817, 0.8912], ["O", 0.62, 0.6255, 0.5872], ["Sc", 0.2815, 0.5601, 0.5135], ["Nd", 0.7905, 0.5842, 0.6341], ["O", 0.5726, 0.0421, 0.8793], ["Sc", 0.3357, 0.8424, 0.5148], ["Nd", 0.5948, 0.8465, 0.7106], ["Nd", 0.7216, 0.9922, 0.5014], ["O", 0.3742, 0.1762, 0.5797], ["O", 0.1781, 0.2926, 0.6612], ["Nd", 0.7896, 0.1741, 0.6947], ["O", 0.6033, 0.9043, 0.6331], ["O", 0.8674, 0.3774, 0.4455], ["Nd", 0.4964, 0.2145, 0.7515], ["O", 0.4681, 0.2593, 0.9504], ["O", 0.4088, 0.9222, 0.5636], ["Sc", 0.7443, 0.6762, 0.5383], ["O", 0.562, 0.5953, 0.8735], ["O", 0.9085, 0.7631, 0.6487], ["O", 0.2275, 0.711, 0.4709], ["O", 0.558, 0.2807, 0.8233], ["Sc", 0.9321, 0.2511, 0.8891], ["O", 0.0263, 0.2088, 0.9515], ["O", 0.6305, 0.1196, 0.9848], ["O", 0.3056, 0.4703, 0.962], ["Sc", 0.0509, 0.7103, 0.6029], ["Nd", 0.0663, 0.4583, 0.6803], ["Sc", 0.7569, 0.0189, 0.8871], ["Nd", 0.9878, 0.4714, 0.8132], ["Sc", 0.2736, 0.8204, 0.6655], ["O", 0.9383, 0.9634, 0.4691], ["Nd", 0.378, 0.9613, 0.9027], ["O", 0.3022, 0.1142, 0.751], ["O", 0.5185, 0.7129, 0.9501], ["O", 0.5775, 0.1684, 0.6886], ["Sc", 0.9928, 0.4852, 0.5465], ["Sc", 0.4768, 0.4962, 0.5781], ["O", 0.9306, 0.8265, 0.7707], ["Nd", 0.9944, 0.0139, 0.8025], ["O", 0.7497, 0.2204, 0.885], ["O", 0.1265, 0.6151, 0.9858], ["O", 0.6632, 0.7812, 0.7814], ["O", 0.8821, 0.0598, 0.5477], ["Nd", 0.0585, 0.6159, 0.9034], ["O", 0.3752, 0.8253, 0.7243], ["O", 0.399, 0.6759, 0.5404], ["O", 0.4181, 0.7242, 0.6406], ["Nd", 0.1774, 0.0996, 0.696], ["O", 0.0051, 0.53, 0.6136], ["O", 0.676, 0.8432, 0.553], ["Sc", 0.2459, 0.7633, 0.8428]]}, "definitions": "The barrier for holes is the channel's valence edge less the insulator's, and that for electrons is the insulator's conduction edge less the channel's. By our own rule, the glass's valence edge passes over one filled level for every 20 anions, which in oxides usually puts it 0.2 to 0.7 eV under the highest, and with nitrogen can put it further. Its conduction edge passes over up to as many empty levels that are spread over fewer than ten atoms.", "run_times": ["r²SCAN and HSE06 on the channel's crystal in our DFT code (8 atoms): 26 s on 16 vCPUs (Intel Xeon).", "melt, quench and vibrations of the glass with PET-MAD, 6 runs (100 atoms): 2,525 to 7,124 s each on 4 vCPUs (AMD EPYC).", "r²SCAN relaxation of the glass in our DFT code, 6 runs (100 atoms): 123 to 867 s each on 16 vCPUs (AMD EPYC, Intel Xeon).", "levels of the glass in our DFT code, once with HSE06 and twice with dielectric-dependent PBE0, 6 runs (100 atoms): 252 to 1,923 s each on 16 vCPUs (AMD EPYC).", "melt and quench of the insulator on the channel with PET-MAD, 10 runs (214 atoms): 1,047 to 3,923 s each on 16 vCPUs (AMD EPYC).", "r²SCAN relaxation of the stack in our DFT code, 10 runs (214 atoms): 173 to 305 s each on 16 vCPUs (AMD EPYC, Intel Xeon)."]}